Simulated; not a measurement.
{"formula": "SrHI3O9", "space_group": "P2_1/c", "property": "relaxed structure and ground state", "method": {"name": "r²SCAN", "program": "dft", "spin_orbit_shift_from": {"band gap": "r²SCAN+SOC", "formation energy": "r²SCAN+SOC"}, "in_general": "The crystal is relaxed with density functional theory in a plane-wave PAW code, using r²SCAN, a meta-GGA functional, with spin. DFT starts from a learned potential's guess (PET-MAD or PET-OMat) where that lies near the starting structure, and from the starting structure too where the guess goes far. A few collinear magnetic orders are tried wherever a moment survives, and the relaxation keeps the starting symmetry unless such an order lowers it. All this is at 0 K, for perfectly ordered crystals, without zero-point energy, spin–orbit coupling, a Hubbard U or long-range dispersion forces."}, "values": {"volume_Å3_per_atom": 15.02, "density_g_per_cm3": 4.84, "formation_energy_eV_per_atom": -0.909, "cohesive_energy_eV_per_atom": 3.3, "band_gap_eV": 3.7, "least_direct_gap_eV": 3.7, "formation_energy_with_spin_orbit_eV_per_atom": -0.896, "band_gap_with_spin_orbit_eV": 3.64, "magnetic_order": "none"}, "structure": {"cell": {"a": 7.085, "b": 16.1, "c": 7.385, "beta": 93.13}, "sites": [["Sr", "4e", 0.2401, 0.0437, 0.376], ["H", "4e", 0.0545, 0.63, 0.8138], ["I", "4e", 0.1515, 0.2307, 0.0324], ["I", "4e", 0.2667, 0.5256, 0.3772], ["I", "4e", 0.3814, 0.6859, 0.8641], ["O", "4e", 0.1147, 0.5144, 0.1736], ["O", "4e", 0.1401, 0.1849, 0.259], ["O", "4e", 0.1528, 0.1628, 0.6152], ["O", "4e", 0.1764, 0.0547, 0.0191], ["O", "4e", 0.1785, 0.6114, 0.769], ["O", "4e", 0.2198, 0.7455, 0.4695], ["O", "4e", 0.4094, 0.2213, 0.0129], ["O", "4e", 0.4459, 0.615, 0.0454], ["O", "4e", 0.478, 0.0245, 0.8011]], "relaxed_in": "r²SCAN", "starting_structure": "a calculated one from the Open Quantum Materials Database", "before_relaxation": {"space_group": "P2_1/c", "cell": {"a": 6.987, "b": 15.782, "c": 7.273, "beta": 93.35}, "sites": [["Sr", "4e", 0.2431, 0.0421, 0.3818], ["H", "4e", 0.044, 0.6308, 0.8079], ["I", "4e", 0.1469, 0.2299, 0.0326], ["I", "4e", 0.2676, 0.5269, 0.3857], ["I", "4e", 0.3812, 0.6879, 0.8569], ["O", "4e", 0.1152, 0.5178, 0.1747], ["O", "4e", 0.1366, 0.1853, 0.27], ["O", "4e", 0.1562, 0.1611, 0.6247], ["O", "4e", 0.1704, 0.0576, 0.0233], ["O", "4e", 0.1725, 0.6124, 0.7589], ["O", "4e", 0.215, 0.7399, 0.4627], ["O", "4e", 0.4126, 0.218, 0.0163], ["O", "4e", 0.4408, 0.6156, 0.046], ["O", "4e", 0.4823, 0.0265, 0.8063]]}}, "notes_on_the_results": {"notes": ["Relaxed SrHI₃O₉: space group P2_1/c, 56 atoms in the primitive cell, 15.02 Å³ per atom, 4.84 g/cm³", "Neighbours: Sr has 9 O (8 at 2.52 to 2.70 and 1 at 3.17 Å) [1 more O at 3.50 Å]. H has 1 O at 1.00 Å, and faces 1 O at 1.67 Å (O–H···O 179°). I1 has 4 O (3 at 1.82 to 1.85 and 1 at 2.43 Å) [IO₃ trigonal pyramid]. I2 has 3 O (1 at 1.80, 1 at 1.81 and 1 at 1.82 Å) [IO₃ trigonal pyramid]. I3 has 4 O (2 at 1.80, 1 at 1.97 and 1 at 2.26 Å). O1 has 1 I at 1.81 Å and 2 Sr at 2.56 and 2.59 Å. O2 has 2 I at 1.83 and 2.43 Å and 1 Sr at 2.52 Å. O3 has 1 H at 1.67 Å on another atom, 1 I at 1.82 Å and 1 Sr at 2.70 Å. O4 and O9 have 1 I at 1.80 to 1.82 Å and 1 Sr at 2.66 to 2.68 Å. O5 has 1 H at 1.00 Å, 1 I at 1.97 Å and 1 Sr at 2.65 Å. O6 has 1 I at 1.80 Å. O7 has 2 I at 1.85 and 2.26 Å (123° apart). O8 has 1 I at 1.80 Å and 2 Sr at 2.54 and 3.17 Å.", "Formation energy: −0.909 eV per atom, from fcc Sr (space group Fm-3m, ferromagnetic in r²SCAN, unlike the real metal; the moments lower it by about 8 meV per atom), H₂ molecules, solid I₂ (space group Cmce) and O₂ molecules.", "Magnetism: no moments survive from a start with parallel spins.", "Band gap (r²SCAN): 3.70 eV, direct, at the zone-boundary point k = (0.5, 0, 0). Here k is in the reciprocal axes of the conventional cell.", "Band gap in r²SCAN, with spin–orbit coupling: 3.64 eV, against 3.70 eV without it. With it the gap is direct, or nearly so.", "In r²SCAN the coupling raises the formation energy by 0.013 eV per atom, to −0.896."]}, "run_times": {"this_calculation": ["The learned potential PET-MAD, first guess at the structure, which DFT may not use (56 atoms): 27 s on 4 vCPUs (AMD EPYC).", "r²SCAN single point, 2 runs (56 atoms): 14 s (12 k-points, spin-polarised) and 19 s (48 k-points) on 16 vCPUs (AMD EPYC).", "r²SCAN single point (56 atoms, 8 k-points): 16 s on 4 vCPUs (AMD EPYC).", "r²SCAN relaxation (56 atoms, 12 k-points, 10 steps): 1.9 min on 16 vCPUs (Intel Xeon).", "r²SCAN single point with band energies, 2 runs (56 atoms, 12 k-points): 15 s (bands at 15 k-points) and 40 s (bands at 47 k-points) on 16 vCPUs.", "r²SCAN+SOC single point with band energies (56 atoms, 8 k-points, bands at 12 k-points): 56 s on 16 vCPUs (AMD EPYC).", "Together these used 71 vCPU-minutes."]}}